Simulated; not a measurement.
{"formula": "GaTeCl", "space_group": "Pnnm", "property": "point defect", "of": {"defect": "Te on Cl's site"}, "method": {"name": "HSE06 supercell at one k-point, with the atoms held where r²SCAN+rVV10 left them after a search in PBEsol, and corrected for its size", "program": "VASP 6.6.1, with our DFT code for the band gap and the permittivities, and pydefect 0.10.1 for the correction"}, "notes": ["Charges from +3 to −1 were calculated, in a supercell of 48 atoms whose images lie 10.0 Å apart. There, at one mean-value k-point, away from Γ, VASP relaxed 15 defect structures with PBEsol, and then, with r²SCAN+rVV10, the best at each charge that the defect held. A relaxation stops, often at its first step in the second functional, once it is predicted to gain under 4 meV more in the first or 8 meV in the second, and that gain is counted. One that runs out of steps may have up to 50 meV left. The size correction (after Kumagai and Oba) uses a static permittivity of 5.5 to 11.6 by axis.", "Only the nearest neighbours are listed, so longer bonds may be left out.", "The remaining notes are on the crystal's structure and ground state.", "The gap in r²SCAN+rVV10 is typically 20 to 30% too narrow, by our tests.", "With spin–orbit coupling a gap in r²SCAN+rVV10 is usually too narrow, so it needn't be nearer the real one than the gap without."], "caution": "Some of these results are doubtful; see the notes after them.", "values": {"host_band_gap_eV": 3.03, "stable_charges": [2, 1, 0, -1], "transition_levels": [{"charges": "+2/+1", "above_valence_band_eV": 0.07, "below_conduction_band_eV": 2.95}, {"charges": "+1/0", "above_valence_band_eV": 1.02, "below_conduction_band_eV": 2.01}, {"charges": "0/-1", "above_valence_band_eV": 1.72, "below_conduction_band_eV": 1.31}]}, "structure": {"cell": {"a": 5.847, "b": 14.401, "c": 4.086}, "sites": [["Ga", "4g", 0.0168, 0.1875, 0], ["Te", "4g", 0.2417, 0.3455, 0], ["Cl", "4g", 0.2622, 0.0727, 0]], "relaxed_in": "r²SCAN+rVV10", "starting_structure": "a measured one from the Crystallography Open Database"}, "ground_state": {"method": "r²SCAN+rVV10", "program": "our DFT code", "energy_above_hull_meV_per_atom": 0, "magnetic_order": "none"}, "notes_on_the_results": {"notes": ["VASP then ran HSE06 on five of the defect's structures and on the perfect cell, with the atoms held. Those are the states that were stable in r²SCAN or might become so, and the hybrid hasn't tested any other charge. The valence-band top is the perfect cell's highest level, moved by r²SCAN's step from its k-point to the true top, and the gap of 3.0 eV is HSE06's by our DFT code. These values leave out spin–orbit coupling, which narrows the ground state's gap by 0.16 eV.", "As the Fermi level rises through the gap, the defect's charge goes from +2 to +1, then 0, then −1. (+2/+1) lies 0.07 eV above the valence-band top and 2.95 eV below the conduction-band bottom. (+1/0) lies 1.02 eV above the valence-band top and 2.01 eV below the conduction-band bottom. (0/−1) lies 1.72 eV above the valence-band top and 1.31 eV below the conduction-band bottom.", "Counting from the valence-band top, the study from r²SCAN+rVV10's energies, in the same gap, has (+2/+1) at 0.13 eV; (+1/0) at 0.83 eV; (0/−1) at 1.61 eV.", "At a charge of −1, it has 1 Ga at 2.46 Å, where Cl had 1 Ga at 2.19 Å, and lies 0.3 Å off the site. At a charge of 0, with one unpaired electron and 68% of the atoms' spin on one Te, it has 1 Ga at 2.53 Å, where Cl had 1 Ga at 2.19 Å, and lies 0.3 Å off the site. At a charge of +1, it has 1 Ga at 2.61 Å and 1 Te at 2.79 Å, where Cl had 1 Ga at 2.19 Å, and lies 0.7 Å off the site. At a charge of +2, with one unpaired electron and 58% of the atoms' spin on one Te, it has 1 Ga at 2.71 Å, 1 Te at 2.85 Å and 1 Cl at 3.25 Å, where Cl had 1 Ga at 2.19 Å, and lies 0.7 Å off the site.", "That near the valence-band top, and at so high a charge, (+2/+1) may not lie in the gap at all, given the error of the correction for the cell's size.", "HSE06 often makes so wide a gap too narrow, by a few tenths of an eV or, in the widest, by over 2 eV, so levels may lie further from one edge or both than is given, and one just inside the true gap may be missed.", "The remaining notes are on the crystal's structure and ground state.", "Learned potentials relaxed some other structures of this formula and put them higher, and DFT didn't calculate them, so one may still be lower."], "on_the_method": {"known_error": "This sort of defect wasn't checked systematically, but donors' levels deeper than 0.1 eV were 0.3 eV from measured ones on average, and anion vacancies' 0.5 eV."}}, "run_times": {"this_property": ["Our DFT code, r²SCAN single point, 2 runs (12 atoms): 10 s (24 k-points) and 18 s (112 k-points) on 4 vCPUs (AMD EPYC).", "Our DFT code, r²SCAN single point with band energies (12 atoms, 24 k-points, bands at 58 k-points): 9 s on 16 vCPUs (AMD EPYC).", "Our DFT code, r²SCAN single point with band energies, 2 runs (12 atoms, 24 k-points): 8 s (bands at 7 k-points) and 17 s (bands at 27 k-points) on 4 vCPUs (AMD EPYC).", "Our DFT code, HSE06 single point with band energies (12 atoms, 24 k-points, bands at 2 k-points): 72 s on 16 vCPUs (AMD EPYC).", "Our DFT code, r²SCAN single point with band energies (12 atoms, 64 k-points, bands at 4 k-points): 17 s on 4 vCPUs (Intel Xeon).", "Our DFT code, r²SCAN DFPT Γ-point phonons, permittivity and Born charges with their ground state (12 atoms, 48 k-points, 210-point k-mesh for the density and further k-points of its own for the field's response): 1.7 min on 16 vCPUs (AMD EPYC).", "pydefect, finite-size charge corrections, 20 runs: 1 to 3 s each on 4 vCPUs (AMD EPYC), summing to 44 s.", "Its runs, timed or not, include those on the perfect crystal, and the semilocal search for the defect's structures."]}}